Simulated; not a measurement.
{"series": "Responses to fields and strains: Al0.75Sc0.25N with n Mg on cation sites and n O on anion sites, in a cell of 48 formula units, stress-free", "what_changes": "the number n", "about": "These values are gathered from the members' own records, and the series may have further members that aren't given here. A pair of members is compared in the methods that have both. The methods disagree on it if two put it in opposite orders, each by more than any stated margin, and it's otherwise too close to tell if one is within that margin. Signs are counted likewise. A percentage is null where the mean size is within the margin. Agreement between methods doesn't show that they're right.", "quantities": [{"quantity": "the wurtzite phase's static permittivity along c", "methods_and_checks": ["DFT, for one domain at 0 K, from structures that the learned potential PET-MAD proposed. Each functional has its own relaxations. Against measurements, the static permittivity of stress-free cells in r²SCAN+rVV10 had errors of −35 to +15% (9 values) in AlN and its alloys."], "members": [{"member": "n = 0 (Al36Sc12N48)", "r²SCAN+rVV10": 11.97, "r²SCAN": 11.98, "PBEsol": 12.8, "LDA": 12.58, "HSE06": 11.86}, {"member": "n = 1 (Al35Sc12MgN47O)", "r²SCAN+rVV10": 12.01, "r²SCAN": 12.01, "PBEsol": 12.84, "LDA": 12.63, "HSE06": 11.91}, {"member": "n = 2 (Al34Sc12Mg2N46O2)", "r²SCAN+rVV10": 12.15, "r²SCAN": 12.16, "PBEsol": 13.0, "LDA": 12.8, "HSE06": 12.07}], "agreement": {"margin": 0.05, "all methods": {"on_each_member's_sign": {"agree": 3, "disagree": 0}, "on_each_pair's_order": {"agree": 2, "disagree": 0, "too_close_to_tell": 1}}, "r²SCAN against r²SCAN+rVV10": {"on_each_member's_sign": {"agree": 3, "disagree": 0}, "on_each_pair's_order": {"agree": 2, "disagree": 0, "too_close_to_tell": 1}, "mean_difference": 0.00667, "mean_absolute_difference_as_percent_of_the_mean_size": 0.1, "mean_absolute_difference_in_changes_between_members_as_percent_of_their_mean_size": 5.6}, "PBEsol against r²SCAN+rVV10": {"on_each_member's_sign": {"agree": 3, "disagree": 0}, "on_each_pair's_order": {"agree": 2, "disagree": 0, "too_close_to_tell": 1}, "mean_difference": 0.837, "mean_absolute_difference_as_percent_of_the_mean_size": 6.9, "mean_absolute_difference_in_changes_between_members_as_percent_of_their_mean_size": 11.1}, "LDA against r²SCAN+rVV10": {"on_each_member's_sign": {"agree": 3, "disagree": 0}, "on_each_pair's_order": {"agree": 2, "disagree": 0, "too_close_to_tell": 1}, "mean_difference": 0.627, "mean_absolute_difference_as_percent_of_the_mean_size": 5.2, "mean_absolute_difference_in_changes_between_members_as_percent_of_their_mean_size": 22.2}, "HSE06 against r²SCAN+rVV10": {"on_each_member's_sign": {"agree": 3, "disagree": 0}, "on_each_pair's_order": {"agree": 2, "disagree": 0, "too_close_to_tell": 1}, "mean_difference": -0.0967, "mean_absolute_difference_as_percent_of_the_mean_size": 0.8, "mean_absolute_difference_in_changes_between_members_as_percent_of_their_mean_size": 16.7}}}, {"quantity": "the wurtzite phase's e33, in C/m²", "methods_and_checks": ["DFT, for one domain at 0 K, from structures that the learned potential PET-MAD proposed. Each functional has its own relaxations. Against measurements, the constants e of stress-free cells in r²SCAN+rVV10 had errors of −13 to +24% (14 values) in AlN and its alloys."], "members": [{"member": "n = 0 (Al36Sc12N48)", "r²SCAN+rVV10": 2.25, "r²SCAN": 2.17, "PBEsol": 2.36, "LDA": 2.49, "HSE06": 2.27}, {"member": "n = 1 (Al35Sc12MgN47O)", "r²SCAN+rVV10": 2.3, "r²SCAN": 2.22, "PBEsol": 2.42, "LDA": 2.55, "HSE06": 2.32}, {"member": "n = 2 (Al34Sc12Mg2N46O2)", "r²SCAN+rVV10": 2.34, "r²SCAN": 2.26, "PBEsol": 2.46, "LDA": 2.59, "HSE06": 2.36}], "agreement": {"margin": 0.015, "all methods": {"on_each_member's_sign": {"agree": 3, "disagree": 0}, "on_each_pair's_order": {"agree": 3, "disagree": 0}}, "r²SCAN against r²SCAN+rVV10": {"on_each_member's_sign": {"agree": 3, "disagree": 0}, "on_each_pair's_order": {"agree": 3, "disagree": 0}, "mean_difference": -0.08, "mean_absolute_difference_as_percent_of_the_mean_size": 3.5, "mean_absolute_difference_in_changes_between_members_as_percent_of_their_mean_size": 0.0}, "PBEsol against r²SCAN+rVV10": {"on_each_member's_sign": {"agree": 3, "disagree": 0}, "on_each_pair's_order": {"agree": 3, "disagree": 0}, "mean_difference": 0.117, "mean_absolute_difference_as_percent_of_the_mean_size": 5.1, "mean_absolute_difference_in_changes_between_members_as_percent_of_their_mean_size": 11.1}, "LDA against r²SCAN+rVV10": {"on_each_member's_sign": {"agree": 3, "disagree": 0}, "on_each_pair's_order": {"agree": 3, "disagree": 0}, "mean_difference": 0.247, "mean_absolute_difference_as_percent_of_the_mean_size": 10.7, "mean_absolute_difference_in_changes_between_members_as_percent_of_their_mean_size": 11.1}, "HSE06 against r²SCAN+rVV10": {"on_each_member's_sign": {"agree": 3, "disagree": 0}, "on_each_pair's_order": {"agree": 3, "disagree": 0}, "mean_difference": 0.02, "mean_absolute_difference_as_percent_of_the_mean_size": 0.9, "mean_absolute_difference_in_changes_between_members_as_percent_of_their_mean_size": 0.0}}}, {"quantity": "the wurtzite phase's d33 with its plane clamped, in pm/V", "methods_and_checks": ["DFT, for one domain at 0 K, from structures that the learned potential PET-MAD proposed. Each functional has its own relaxations. Against measurements, the constants d of stress-free cells in r²SCAN+rVV10 had errors of −22 to +28% (9 values) in AlN and its alloys."], "members": [{"member": "n = 0 (Al36Sc12N48)", "r²SCAN+rVV10": 9.06, "r²SCAN": 8.66, "PBEsol": 10.55, "LDA": 10.84, "HSE06": 9.2}, {"member": "n = 1 (Al35Sc12MgN47O)", "r²SCAN+rVV10": 9.52, "r²SCAN": 9.1, "PBEsol": 11.1, "LDA": 11.42, "HSE06": 9.67}, {"member": "n = 2 (Al34Sc12Mg2N46O2)", "r²SCAN+rVV10": 9.92, "r²SCAN": 9.49, "PBEsol": 11.6, "LDA": 11.98, "HSE06": 10.07}], "agreement": {"margin": 0.05, "all methods": {"on_each_member's_sign": {"agree": 3, "disagree": 0}, "on_each_pair's_order": {"agree": 3, "disagree": 0}}, "r²SCAN against r²SCAN+rVV10": {"on_each_member's_sign": {"agree": 3, "disagree": 0}, "on_each_pair's_order": {"agree": 3, "disagree": 0}, "mean_difference": -0.417, "mean_absolute_difference_as_percent_of_the_mean_size": 4.4, "mean_absolute_difference_in_changes_between_members_as_percent_of_their_mean_size": 3.5}, "PBEsol against r²SCAN+rVV10": {"on_each_member's_sign": {"agree": 3, "disagree": 0}, "on_each_pair's_order": {"agree": 3, "disagree": 0}, "mean_difference": 1.58, "mean_absolute_difference_as_percent_of_the_mean_size": 16.7, "mean_absolute_difference_in_changes_between_members_as_percent_of_their_mean_size": 22.1}, "LDA against r²SCAN+rVV10": {"on_each_member's_sign": {"agree": 3, "disagree": 0}, "on_each_pair's_order": {"agree": 3, "disagree": 0}, "mean_difference": 1.91, "mean_absolute_difference_as_percent_of_the_mean_size": 20.1, "mean_absolute_difference_in_changes_between_members_as_percent_of_their_mean_size": 32.6}, "HSE06 against r²SCAN+rVV10": {"on_each_member's_sign": {"agree": 3, "disagree": 0}, "on_each_pair's_order": {"agree": 3, "disagree": 0}, "mean_difference": 0.147, "mean_absolute_difference_as_percent_of_the_mean_size": 1.5, "mean_absolute_difference_in_changes_between_members_as_percent_of_their_mean_size": 1.2}}}, {"quantity": "the wurtzite phase's thickness coupling kt², in %", "methods_and_checks": ["DFT, for one domain at 0 K, from structures that the learned potential PET-MAD proposed. Each functional has its own relaxations. Against measurements, the coupling of stress-free cells in r²SCAN+rVV10 had errors of −4 to +94% (7 values) in AlN and its alloys."], "members": [{"member": "n = 0 (Al36Sc12N48)", "r²SCAN+rVV10": 16.1, "r²SCAN": 15.0, "PBEsol": 18.0, "LDA": 19.5, "HSE06": 16.6}, {"member": "n = 1 (Al35Sc12MgN47O)", "r²SCAN+rVV10": 17.1, "r²SCAN": 16.0, "PBEsol": 19.1, "LDA": 20.7, "HSE06": 17.5}, {"member": "n = 2 (Al34Sc12Mg2N46O2)", "r²SCAN+rVV10": 17.7, "r²SCAN": 16.6, "PBEsol": 19.8, "LDA": 21.5, "HSE06": 18.2}], "agreement": {"margin": 0.15, "all methods": {"on_each_member's_sign": {"agree": 3, "disagree": 0}, "on_each_pair's_order": {"agree": 3, "disagree": 0}}, "r²SCAN against r²SCAN+rVV10": {"on_each_member's_sign": {"agree": 3, "disagree": 0}, "on_each_pair's_order": {"agree": 3, "disagree": 0}, "mean_difference": -1.1, "mean_absolute_difference_as_percent_of_the_mean_size": 6.5, "mean_absolute_difference_in_changes_between_members_as_percent_of_their_mean_size": 0.0}, "PBEsol against r²SCAN+rVV10": {"on_each_member's_sign": {"agree": 3, "disagree": 0}, "on_each_pair's_order": {"agree": 3, "disagree": 0}, "mean_difference": 2.0, "mean_absolute_difference_as_percent_of_the_mean_size": 11.8, "mean_absolute_difference_in_changes_between_members_as_percent_of_their_mean_size": 12.5}, "LDA against r²SCAN+rVV10": {"on_each_member's_sign": {"agree": 3, "disagree": 0}, "on_each_pair's_order": {"agree": 3, "disagree": 0}, "mean_difference": 3.6, "mean_absolute_difference_as_percent_of_the_mean_size": 21.2, "mean_absolute_difference_in_changes_between_members_as_percent_of_their_mean_size": 25.0}, "HSE06 against r²SCAN+rVV10": {"on_each_member's_sign": {"agree": 3, "disagree": 0}, "on_each_pair's_order": {"agree": 3, "disagree": 0}, "mean_difference": 0.467, "mean_absolute_difference_as_percent_of_the_mean_size": 2.8, "mean_absolute_difference_in_changes_between_members_as_percent_of_their_mean_size": 6.3}}}, {"quantity": "the wurtzite phase's C33, in GPa", "methods_and_checks": ["DFT, for one domain at 0 K, from structures that the learned potential PET-MAD proposed. Each functional has its own relaxations. Against measurements, the stiffness of stress-free cells in r²SCAN+rVV10 had errors of −16 to +14% (19 values) in AlN and its alloys."], "members": [{"member": "n = 0 (Al36Sc12N48)", "r²SCAN+rVV10": 248.0, "r²SCAN": 251.0, "PBEsol": 224.0, "LDA": 230.0, "HSE06": 246.0}, {"member": "n = 1 (Al35Sc12MgN47O)", "r²SCAN+rVV10": 242.0, "r²SCAN": 244.0, "PBEsol": 218.0, "LDA": 223.0, "HSE06": 240.0}, {"member": "n = 2 (Al34Sc12Mg2N46O2)", "r²SCAN+rVV10": 236.0, "r²SCAN": 238.0, "PBEsol": 212.0, "LDA": 217.0, "HSE06": 234.0}], "agreement": {"margin": 1.5, "all methods": {"on_each_member's_sign": {"agree": 3, "disagree": 0}, "on_each_pair's_order": {"agree": 3, "disagree": 0}}, "r²SCAN against r²SCAN+rVV10": {"on_each_member's_sign": {"agree": 3, "disagree": 0}, "on_each_pair's_order": {"agree": 3, "disagree": 0}, "mean_difference": 2.33, "mean_absolute_difference_as_percent_of_the_mean_size": 1.0, "mean_absolute_difference_in_changes_between_members_as_percent_of_their_mean_size": 8.3}, "PBEsol against r²SCAN+rVV10": {"on_each_member's_sign": {"agree": 3, "disagree": 0}, "on_each_pair's_order": {"agree": 3, "disagree": 0}, "mean_difference": -24.0, "mean_absolute_difference_as_percent_of_the_mean_size": 9.9, "mean_absolute_difference_in_changes_between_members_as_percent_of_their_mean_size": 0.0}, "LDA against r²SCAN+rVV10": {"on_each_member's_sign": {"agree": 3, "disagree": 0}, "on_each_pair's_order": {"agree": 3, "disagree": 0}, "mean_difference": -18.7, "mean_absolute_difference_as_percent_of_the_mean_size": 7.7, "mean_absolute_difference_in_changes_between_members_as_percent_of_their_mean_size": 8.3}, "HSE06 against r²SCAN+rVV10": {"on_each_member's_sign": {"agree": 3, "disagree": 0}, "on_each_pair's_order": {"agree": 3, "disagree": 0}, "mean_difference": -2.0, "mean_absolute_difference_as_percent_of_the_mean_size": 0.8, "mean_absolute_difference_in_changes_between_members_as_percent_of_their_mean_size": 0.0}}}]}